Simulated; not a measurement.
{"formula": "CsGeI3", "space_group": "R3m", "property": "relaxed structure and ground state", "method": {"name": "vdW-DF3-opt2", "program": "VASP 6.6.1", "in_general": "The crystal is relaxed with density functional theory in VASP, a plane-wave PAW code, using vdW-DF3-opt2, a nonlocal van der Waals functional, with spin. DFT starts from a learned potential's guess (PET-MAD or PET-OMat) where that lies near the starting structure, and from the starting structure too where the guess goes far. A few collinear magnetic orders are tried wherever a moment survives, and the relaxation keeps the starting symmetry unless such an order lowers it. All this is at 0 K, for perfectly ordered crystals, without zero-point energy, spin–orbit coupling or a Hubbard U. VASP gives the energies, forces and stresses, and our own optimiser moves the atoms and the cell, with the stress corrected for the finite cutoff.", "caveats": ["Spin–orbit coupling, which is left out, may narrow this gap. In our tests on 207 iodides, pooled over methods from PBE and r²SCAN to hybrids and G₀W₀, it took 0.2 eV off the gap in the median, and up to 0.5."]}, "values": {"volume_Å3_per_atom": 41.61, "density_g_per_cm3": 4.68, "formation_energy_eV_per_atom": -0.856, "band_gap_eV": 0.72, "least_direct_gap_eV": 0.74, "magnetic_order": "none"}, "structure": {"cell": {"a": 8.317, "c": 10.42}, "sites": [["Cs", "3a", 0, 0, 0], ["Ge", "3a", 0, 0, 0.4711], ["I", "9b", 0.1675, 0.8325, 0.3353]], "relaxed_in": "vdW-DF3-opt2", "starting_structure": "a measured one from the Crystallography Open Database", "before_relaxation": {"space_group": "R3m", "cell": {"a": 8.358, "c": 10.61}, "sites": [["Cs", "3a", 0, 0, 0], ["Ge", "3a", 0, 0, 0.4706], ["I", "9b", 0.1639, 0.8361, 0.3391]]}}, "measured": ["Measured at an unlisted temperature: a = 8.358 Å and c = 10.610 Å (Stoumpos et al., Journal of the American Chemical Society, 2015; COD 4123710). The relaxed volume is 2.8% smaller. In the measured cell, the relaxed fractional coordinates put every atom within 0.06 Å of its measured place."], "notes_on_the_results": {"notes": ["Relaxed CsGeI₃: space group R3m, 5 atoms in the primitive cell, 41.61 Å³ per atom, 4.68 g/cm³", "Neighbours: Cs has 12 I (6 at 4.16, 3 at 4.20 and 3 at 4.25 Å) [CsI₁₂ cuboctahedron]. Ge has 6 I (3 at 2.80 and 3 at 3.15 Å). I has 2 Ge at 2.80 and 3.15 Å (170° apart) and 4 Cs (2 at 4.16, 1 at 4.20 and 1 at 4.25 Å).", "DFT ends in this structure from a learned potential's guess, which lay near the starting structure.", "Formation energy: −0.856 eV per atom, from bcc Cs (space group Im-3m), Ge (space group Fd-3m) and solid I₂ (space group Cmce).", "Magnetism: no moments survive from a start with parallel spins.", "Band gap (vdW-DF3-opt2): 0.72 eV, indirect, from the zone-boundary point k = (0, 0, 1.5) to a point near k = (0.02, 0.94, 0.5). At their nearest, the two edges' k-points lie 0.04 Å⁻¹ apart. The least direct gap is 0.74 eV, at the zone-boundary point k = (0, 0, 1.5). Spin–orbit coupling, which is left out, may narrow this gap. In our tests on 207 iodides, pooled over methods from PBE and r²SCAN to hybrids and G₀W₀, it took 0.2 eV off the gap in the median, and up to 0.5. Here k is in the reciprocal axes of the conventional cell."]}, "run_times": {"this_calculation": ["VASP, vdW-DF3-opt2 single point (5 atoms, 3×3×3 k-mesh, spin-polarised, light settings): 20 s on 16 vCPUs (AMD EPYC).", "The learned potential PET-OMat, finite-difference Hessian to precondition DFT's relaxation, 4 runs (5 atoms): 10 to 11 s each on 4 vCPUs (AMD EPYC), summing to 42 s.", "VASP, vdW-DF3-opt2 relaxation, 4 runs (5 atoms): from 71 s (108 k-points, 3 steps) to 4.7 min (32 k-points, 10 steps) on 16 vCPUs, summing to 9.8 min.", "VASP, vdW-DF3-opt2 single point with band energies, 4 runs (5 atoms, 54 k-points): from 30 s (bands at 19 k-points) to 75 s (bands at 96 k-points) on 16 vCPUs, summing to 3.2 min.", "Together these used 3.6 vCPU-hours."]}}